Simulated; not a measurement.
{"formula": "Ca8GaAl2", "space_group": "C2/m", "property": "magnetic moments under pressure", "method": {"name": "r²SCAN, from cells of slightly less and more volume with the shape and atoms relaxed, at 0 K", "program": "dft", "known_error": "In our tests of r²SCAN on three strongly magnetic metals, the net moment's fall with pressure was within 12% of the measured one in two of them, but three times too small in YFe₂, and in 29 crystals whose d ln m/d ln V was 1 or more, another meta-GGA found no magnetic order in half, and typically differed by a factor of two in the rest."}, "caution": "The crystal's structure or ground state is in some doubt; see the notes after the results.", "structure": {"cell": {"a": 18.707, "b": 5.385, "c": 7.418, "beta": 110.46}, "sites": [["Ca", "4i", 0.0979, 0, 0.4384], ["Ca", "4i", 0.1625, 0, 0.9528], ["Ca", "4i", 0.297, 0, 0.7033], ["Ca", "4i", 0.4762, 0, 0.2128], ["Ga", "2a", 0, 0, 0], ["Al", "4i", 0.3217, 0, 0.3055]], "relaxed_in": "r²SCAN", "starting_structure": "a calculated one from the Alexandria database"}, "values": {"log_moment_slope_with_log_volume": 1.4, "hydrostatic_bulk_modulus_GPa": 27.2}, "ground_state": {"method": "r²SCAN", "program": "dft", "energy_above_hull_meV_per_atom": 4, "magnetic_order": "ferromagnetic", "kind_of_order_is_decided_in_this_method": false}, "notes_on_the_results": {"notes": ["With 2% less and more volume (steps of 0.02 in ln V), and the shape and atoms relaxed, in the same magnetic order, the pressure changes by +0.57 and −0.52 GPa, which is a bulk modulus of 27.2 GPa. Each 1% of volume changes a by 0.43%, b by 0.23% and c by 0.29%, and the angles too.", "The integral of the spin density's size, which is 0.14 μB per atom, changes by −2.55% when squeezed and by +3.04% when stretched, so d ln m/d ln V is 1.40. The net moment changes by 0.000 and +0.002 μB per formula unit.", "The remaining notes are on the crystal's structure and ground state.", "The magnetic order is undecided, since no order with opposed spins was tried. DFT often gives a metal weak moments that the real one lacks, so this one's may not be real."]}, "run_times": {"this_property": ["r²SCAN relaxation in a fixed cell, 7 runs (11 atoms, 243 k-points, spin-polarised): from 36 s (1 step) to 72 s (3 steps) on 16 vCPUs (AMD EPYC), summing to 6.3 min."]}}